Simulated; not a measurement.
{"formula": "Ni2RhPt", "space_group": "I-4m2", "property": "magnetic ground state among collinear orders", "method": {"name": "r²SCAN", "program": "dft", "known_error": "On metals of V to Ni other than oxides and halides in our tests, it told rightly whether a magnet has a net moment or is an antiferromagnet in 82 of 96, made strong magnets' net moments 14% too large on average, and gave moments to 13 of 22 that have no magnetic order. Its competing phases and elements may have used any of our builds. Put on one zero, their energies agreed within 0.13 meV per atom in nine of ten, but about one magnetic run in fifty ended in another state."}, "notes": ["The moments are spins alone, and a site's is that within a sphere whose radius is about 0.4 of its atom's shortest bond.", "A label such as Ni1 counts that element's sites, in the structure's order.", "The values with spin–orbit coupling rest on a further run, with no atom moved and the spins started along c. All the others leave it out.", "Moments that are too large can reverse the polarisation's sign, as they do in iron.", "In our tests r²SCAN made most magnetic metals' net moments too large, a few by over half. A weak moment can be several times too large, and even a large one may not be real.", "The magnetic orders were compared without spin–orbit coupling, which is strong on Rh, and can change which is lowest."], "caution": "Some of these results are doubtful; see the notes after them.", "values": {"magnetic_order": "ferromagnetic", "kind_of_order_is_decided_in_this_method": true, "net_moment_μB_per_formula_unit": 3.05, "magnetisation_T": 0.69, "site_moments_μB": {"Ni1": 0.94, "Ni2": 0.93, "Rh": 0.92, "Pt": 0.46}, "spin_polarisation_at_fermi_level_percent": -70, "with_spin_orbit": {"sizes_of_spin_moments_μB": {"Ni": 0.91, "Rh": 0.88, "Pt": 0.43}, "net_spin_moment_μB_per_formula_unit": 2.96}, "without_it_on_the_same_k_points": {"sizes_of_spin_moments_μB": {"Ni": 0.93, "Rh": 0.92, "Pt": 0.46}, "net_spin_moment_μB_per_formula_unit": 3.04}, "list_of_orders": [{"order": "parallel spins", "energy_meV_per_magnetic_atom": 0}, {"order": "spins opposed in half of the Ni1–Rh pairs at 2.60 Å, 3/4 of the Ni1–Ni2 pairs at 2.64 Å and 1/4 of the Ni2–Rh pairs at 2.64 Å (0.2 μB on Rh and 0.1 μB on Pt)", "energy_meV_per_magnetic_atom": 67}, {"order": "spins opposed in all of the Ni1–Ni2 pairs at 2.64 Å (0.7 μB on Ni, 0.1 μB on Rh and no moment on Pt)", "energy_meV_per_magnetic_atom": 70}, {"order": "spins opposed in all of the Ni1–Rh pairs at 2.60 Å, all of the Ni1–Ni2 pairs at 2.64 Å and none of the Ni2–Rh pairs at 2.64 Å (0.7 μB on Ni, 0.2 μB on Rh and no moment on Pt)", "energy_meV_per_magnetic_atom": 71}]}, "structure": {"cell": {"a": 3.678, "c": 7.558}, "sites": [["Ni", "2a", 0, 0, 0], ["Ni", "2c", 0, 0.5, 0.25], ["Rh", "2b", 0, 0, 0.5], ["Pt", "2d", 0, 0.5, 0.75]], "relaxed_in": "r²SCAN", "starting_structure": "a calculated one from the Alexandria database"}, "ground_state": {"method": "r²SCAN", "program": "dft", "energy_above_hull_meV_per_atom": 20}, "notes_on_the_results": {"notes": ["By their coarse meshes of k-points, the list's energies can be several meV off.", "The polarisation is averaged over about 0.1 eV, and is negative since it favours the minority spin.", "This is the lowest state found from 25 collinear starts. The list's distances and energies, per Ni or Rh atom, are from rougher runs with fewer k-points, on the structure relaxed from parallel spins. With the two compared states relaxed and with the full k-points, the best other state lies 63 meV per Ni or Rh atom higher. The list leaves out further states, from +77 up."]}}